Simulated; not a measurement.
{"step": "Ti(CH3CH(CH3)O)2* → Ti(CH3CH(CH3)O)(CH3C(CH3)O)* + H*", "face": "C54-TiSi₂(111)", "about": "Part of a network of reactions for the thermal atomic layer deposition of TiSi2 on itself. The slab was cut from the crystal at rev-vdW-DF2's lattice (a = 4.805, b = 8.267, c = 8.541 Å), and is 6.9 Å thick, with its lowest 42% of atoms held and Si outermost. In rev-vdW-DF2 it had the lowest surface energy of 26 endings of 9 low-index faces that aren't polar, each in its smallest cell, at chemical potentials midway between those of the film's equilibria with its two neighbouring solids. In rev-vdW-DF2's tests of this slab with Cl, CO and an adatom, a finer k-mesh than the energies' moved an energy of adsorption by up to 0.01 eV (1.1%), a wider cell (where the site was the same) by 0.006 eV (0.5%), and more held layers by 0.04 eV (3.5%), where the percentages are of those energies' mean size. The film is taken to be this form of the crystal, though it may grow in another, or be amorphous.", "method": "Plane-wave PAW DFT in our DFT code. rev-vdW-DF2 made the structures and vibrations, from starts that learned potentials proposed, and r²SCAN+rVV10, optB88-vdW and RPBE are single points on those structures. optB88-vdW is close kin to rev-vdW-DF2, so their agreement shows little, and RPBE has no dispersion, so it binds large fragments too weakly. A star marks what is adsorbed. Each fragment is alone in its cell on a clean face, where a film that grows is crowded and rough. Energies are electronic, with no zero-point energy unless they say so. The slab is Ti24Si48, with its lowest 30 atoms held, in a cell of 1.36 nm² by 25 Å, with a dipole correction. Its k-mesh is 2×2 shifted for structures and 3×3 for energies, which are extrapolated from a Gaussian smearing of 0.2 eV. Each energy had a search for lower electronic states. rev-vdW-DF2's also tested for a magnet, and the other methods have spin only where it found one. Wavenumbers are with the slab held still, so by the reduced mass the stretch of a bond to one of its atoms is too low, by up to about half where that atom is much the lighter. Reactants and products are each at their lowest found, and apart, from runs that aren't among those timed here. Atoms count as bonded within 1.22 times the sum of their covalent radii plus 0.1 Å, and hollows of different stacking aren't told apart.", "search": "The learned potential PET-MAD began 18 scans and 40 guesses with the bonds half made, and refined the lowest, which it also tried at 24 other places. Another learned potential climbed from 32 copies of the lowest tops. DFT tried 3 of the lowest paths, and a lower one may exist. Moves between sites and conformers are taken to be faster than the step. One calculator jumped between all these structures, which is the likely cause of any warning on its trajectory's energy.", "known_errors": ["Against 15 barriers of small molecules on Ru, Rh, Ir and NiAl, derived from measurements (three are those of functionals that match molecular beams, one of them RPBE), the mean absolute error was 0.41 eV (46% of the mean size) in rev-vdW-DF2, 0.50 (55%) in r²SCAN+rVV10, 0.35 (39%) in optB88-vdW and 0.16 (18%) in RPBE. On average rev-vdW-DF2 put the 7 from the gas 0.56 eV (77%) too low, the 5 splittings on the surface 0.29 eV (31%) too low and the 3 recombinations 0.28 eV (22%) too high. In rev-vdW-DF2, 29 differences between them of over 0.2 eV (0.87 on average) were 58% off, and 86% had the right sign. So rev-vdW-DF2 missed our pass mark (0.2 eV and 25%, with differences under 50% off and 85% right in sign). RPBE met it. Trends between faces are barely tested. No measured case had a halogen, a precursor or a large ligand, or was on Mo or a silicide.", "In all 26 whole reactions that were checked against tabulated enthalpies (of metal halides, carbonyls and RuO₄), all four methods put the way from the gaseous precursor to the film too far uphill, by a mean 1.6 to 1.9 eV a molecule (47% to 57% of the mean size). Their spread doesn't show this error, and how it's shared among the steps is unknown.", "A random 162 steps were searched again on PET-MAD alone, about three times as hard and from another seed. In rev-vdW-DF2 its top was over 0.1 eV lower (about 14% of a typical barrier) in 24, and that much higher in 11. Only 10 of the lower ones were converged saddles that lead to the products, and those were at most 0.5 eV lower.", "As a test of the program alone, VASP made r²SCAN+rVV10 single points on the same structures for 1099 steps of smaller fragments without spin. Its barriers differed from our DFT code's by a mean 0.004 eV (0.6% of their mean size), and by at most 0.03."], "outcome": "The top is a saddle that was converged on DFT's forces, with a negative curvature along its mode. DFT relaxations from its two sides gave the structures before and after it. Those could stop at 0.05 eV/Å, so either may be a shelf and no true minimum.", "top_above_the_reactants_eV": {"rev-vdW-DF2": 1.18, "r²SCAN+rVV10": 1.24, "optB88-vdW": 1.29, "RPBE": 1.31, "range": "0.13 eV, 10% of their mean size (0.11 eV without RPBE)"}, "reaction_energy_eV": {"rev-vdW-DF2": 0.36, "r²SCAN+rVV10": 0.43, "optB88-vdW": 0.45, "RPBE": 0.46, "range": "0.10 eV, 24% of their mean size (0.09 eV without RPBE)", "signs": "agree"}, "rates": {"about": "By transition-state theory, at kT/h over the highest in free energy of the top and the two sides, with no tunnelling, diffusion or count of equivalent paths. Where two fragments meet, a constant is per site, and is to be multiplied by both coverages. The adsorbate's atoms vibrate harmonically on a rigid slab, with imaginary modes and those under 50 cm⁻¹ raised to that, which understates the entropy of what is loosely bound.", "°C": [200, 300, 400], "forward": {"rev-vdW-DF2_zero_point_change_to_the_top_eV": -0.22, "rev-vdW-DF2_prefactor_over_the_top_at_300_°C_per_s": "1.2e+13", "log10_rate_constant_per_s": {"rev-vdW-DF2": [2.7, 4.6, 5.9], "r²SCAN+rVV10": [2.1, 4.1, 5.5], "optB88-vdW": [1.6, 3.7, 5.1], "RPBE": [1.3, 3.4, 5.0], "range": [1.4, 1.2, 0.9], "range_without_RPBE": [1.1, 0.9, 0.8]}}, "backward": {"rev-vdW-DF2_zero_point_change_to_the_top_eV": -0.06, "rev-vdW-DF2_prefactor_over_the_top_at_300_°C_per_s": "1.8e+13", "log10_rate_constant_per_s": {"rev-vdW-DF2": [5.1, 6.6, 7.6], "r²SCAN+rVV10": [5.1, 6.6, 7.7], "optB88-vdW": [4.9, 6.4, 7.5], "RPBE": [4.7, 6.2, 7.3], "range": [0.4, 0.4, 0.4], "range_without_RPBE": [0.2, 0.2, 0.2]}}}, "in_rev-vdW-DF2": {"apart": {"Ti(CH3CH(CH3)O)2*": "Ti to 4 Si and 1 Ti; O to 1 Si", "Ti(CH3CH(CH3)O)(CH3C(CH3)O)*": "Ti to 3 Si and 2 Ti; C to 1 Si", "H*": "H to 1 Si and 1 Ti"}, "along_the_path": {"before": {"eV_against_the_top_on_the_structures_mesh": -1.16, "parting_C6–H7_Å": 1.11, "bonded": "Ti to 4 Si and 1 Ti"}, "top": {"eV_against_the_top_on_the_structures_mesh": 0.0, "parting_C6–H7_Å": 1.92, "bonded": "Ti to 3 Si and 1 Ti; H to 1 Si and 1 Ti"}, "after": {"eV_against_the_top_on_the_structures_mesh": -0.06, "parting_C6–H7_Å": 2.53, "bonded": "Ti to 3 Si and 1 Ti; H to 1 Si and 1 Ti"}}, "at_the_top": {"bonds_to_the_slab_Å": {"Ti1–Si(s)": [2.64, 2.74, 2.8], "Ti1–Ti(s)": [2.93], "H7–Si(s)": [1.81], "H7–Ti(s)": [1.9]}, "own_bonds_Å": {"C2–C6": 1.5, "C6–C8": 1.5, "Ti1–O12": 1.97, "C6–O12": 1.28, "C13–C17": 1.52, "C17–C19": 1.52, "Ti1–O23": 1.78, "C17–O23": 1.42}, "bader_charge_e": 0.43, "bader_charges_e": {"Ti1": 1.58, "C2": 0.01, "C6": 0.77, "C8": 0.01, "O12": -1.18, "C13": 0.03, "C17": 0.51, "C19": 0.03, "O23": -1.07}, "work_function_eV": {"clean": 4.68, "with_it": 3.86}, "d_band_centre_of_the_bonded_atoms_when_clean_eV": 1.08, "largest_move_of_a_slab_atom_Å": 0.13, "wavenumbers_cm-1": "343i 17 44 57 66 68 84 91 119 147 150 160 178 189 195 207 219 266 301 327 424 442 457 484 583 588 717 793 847 864 902 914 931 982 986 1039 1097 1117 1146 1207 1240 1301 1306 1333 1337 1342 1359 1369 1392 1405 1423 1423 1429 1435 1442 1451 2838 2899 2911 2936 2940 2980 3000 3010 3012 3014 3018 3028 3049", "structure_Å": "Ti1 0.00 0.00 1.06; C2 -3.46 -0.75 2.89; H3 -3.46 0.25 2.44; H4 -3.37 -0.64 3.98; H5 -4.40 -1.27 2.67; C6 -2.26 -1.55 2.44; H7 -2.46 -1.78 0.55; C8 -2.26 -3.03 2.65; H9 -1.41 -3.51 2.16; H10 -3.20 -3.49 2.31; H11 -2.18 -3.21 3.74; O12 -1.14 -0.94 2.36; C13 0.74 2.90 3.57; H14 1.29 3.76 3.98; H15 -0.03 3.27 2.88; H16 0.25 2.36 4.40; C17 1.70 1.97 2.83; H18 2.16 2.52 1.99; C19 2.79 1.40 3.72; H20 3.42 2.21 4.11; H21 2.36 0.85 4.56; H22 3.43 0.71 3.14; O23 0.96 0.90 2.26; Ti(s) -0.25 -0.17 -1.85; Si(s) 1.57 1.44 -0.68; Si(s) 0.98 -2.43 0.07; Si(s) -2.03 1.35 0.04; Ti(s) -3.22 -0.88 -0.95; Si(s) -1.30 -2.39 -0.69"}}, "run_times": ["a search for a fragment's poses with the learned potential PET-MAD (95 atoms): 751 s on 16 vCPUs (AMD EPYC).", "a search for a step's saddles with the learned potential PET-MAD (95 atoms): 1,512 s on 16 vCPUs (Intel Xeon).", "rev-vdW-DF2 search for a saddle and its ends in our DFT code, with the learned potential PET-MAD choosing the steps, 2 runs (95 atoms): 244 to 2,291 s each on 16 vCPUs (AMD EPYC, Intel Xeon).", "rev-vdW-DF2 relaxation of a slab in our DFT code (72 atoms): 25 s on 16 vCPUs (AMD EPYC).", "rev-vdW-DF2 single point on a slab in our DFT code, with a search for lower electronic states, 3 runs (72 to 95 atoms): 14 to 923 s each on 16 vCPUs (AMD EPYC, Intel Xeon).", "r²SCAN+rVV10 single point on a slab in our DFT code, with a search for lower electronic states, 2 runs (72 to 95 atoms): 85 to 132 s each on 16 vCPUs (AMD EPYC).", "optB88-vdW single point on a slab in our DFT code, with a search for lower electronic states, 2 runs (72 to 95 atoms): 27 to 48 s each on 16 vCPUs (AMD EPYC).", "RPBE single point on a slab in our DFT code, with a search for lower electronic states, 2 runs (72 to 95 atoms): 19 to 46 s each on 16 vCPUs (AMD EPYC).", "searches for saddles and their ends with a learned potential, and not DFT (95 atoms): 31 s on one shared H100.", "rev-vdW-DF2 force constants of an adsorbate by finite differences in our DFT code, 4 runs (95 atoms): 491 to 1,272 s each on 16 vCPUs (AMD EPYC, Intel Xeon)."]}